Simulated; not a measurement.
{"formula": "Sc3Ni20P6", "space_group": "Fm-3m", "property": "electric field gradients and quadrupole couplings", "method": {"name": "r²SCAN", "program": "our DFT code", "known_error": "In our tests on 74 crystals, 83 quadrupole couplings of various elements lay typically 10% from the measured ones, and within 25% four times in five, though small ones can be far off."}, "notes": ["The gradients are for atoms at rest. Vzz is the tensor's principal value of largest size. A coupling is the size of eQVzz/h, for the isotope's tabulated quadrupole moment Q (Stone, IAEA, INDC(NDS)-0833, 2021). A site's number counts its element's sites in the structure's order."], "caution": "Some of these results are doubtful; see the notes after them.", "structure": {"cell": {"a": 11.051}, "sites": [["Sc", "4a", 0, 0, 0], ["Sc", "8c", 0.25, 0.25, 0.25], ["Ni", "32f", 0.3846, 0.3846, 0.3846], ["Ni", "48h", 0, 0.1756, 0.1756], ["P", "24e", 0.2618, 0, 0]], "relaxed_in": "r²SCAN", "starting_structure": "a calculated one from the Alexandria database"}, "values": {"sites": {"Sc1": {"Vzz_1e21_V_per_m2": 0.0}, "Sc2": {"Vzz_1e21_V_per_m2": 0.0}, "Ni1": {"Vzz_1e21_V_per_m2": 0.34, "asymmetry": 0.0, "Vzz_axis": "along ⟨111⟩", "isotope": "61Ni", "quadrupole_coupling_size_MHz": 1.33, "highest_NQR_line_MHz": 0.666}, "Ni2": {"Vzz_1e21_V_per_m2": 4.7, "asymmetry": 0.17, "Vzz_axis": "along ⟨110⟩", "isotope": "61Ni", "quadrupole_coupling_size_MHz": 18.4, "highest_NQR_line_MHz": 9.24}, "P": {"Vzz_1e21_V_per_m2": 0.63, "asymmetry": 0.0}}}, "ground_state": {"method": "r²SCAN", "program": "our DFT code", "energy_above_hull_meV_per_atom": 11, "magnetic_order": "none"}, "notes_on_the_results": {"notes": ["At Ni1, a coarser mesh of k-points changes the gradient by 6%.", "By Löwdin's projections, Ni1's d orbitals hold 8.91 electrons, and dxy + dx²−y² − (dxz + dyz)/2 − dz² is −0.14, with z along the axis of Vzz; Ni2's d orbitals hold 8.93 electrons, and dxy + dx²−y² − (dxz + dyz)/2 − dz² is +0.19, with z along the axis of Vzz. These counts move charge from anions to cations, so they compare only between sites with like neighbours, and to about 0.03 electron. A positive imbalance makes Vzz more positive, but uneven p orbitals, which aren't counted, often outweigh it.", "The gradient at Ni1 and Ni2 is less sure than the known error says. In our repeats of gradients over 0.3 × 10²¹ V/m² that passed our other checks, our DFT code's and VASP's sizes differed by over a quarter at 17 of 48 sites of Ni and 12 of 44 of Ir, against 4% of all others.", "At P, a coarser mesh of k-points may change the gradient by up to a quarter, or by 0.04 × 10²¹ V/m² where it is small."]}, "run_times": {"this_property": ["Our DFT code, r²SCAN single point with electric field gradients (29 atoms, 7×7×7 k-mesh): 21 s on 16 vCPUs (Intel Xeon).", "Our DFT code, r²SCAN single point with electric field gradients (29 atoms, 6×6×6 k-mesh): 67 s on 4 vCPUs (Intel Xeon).", "Our DFT code, r²SCAN single point (29 atoms, 7×7×7 k-mesh): 27 s on 16 vCPUs (Intel Xeon).", "Together these used 17 vCPU-minutes."]}}